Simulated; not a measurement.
{"formula": "BaZn3(BO3)2F2", "space_group": "P-3", "property": "relaxed structure and formation energy", "method": {"name": "r²SCAN", "program": "dft", "known_error": "On oxides and halides in our tests, it missed measured formation enthalpies by 0.07 eV per atom and volumes by 1% on average. Its competing phases and elements may have used any of our builds. Put on one zero, their energies agreed within 0.13 meV per atom in nine of ten, but about one magnetic run in fifty ended in another state."}, "notes": ["A learned potential took the relaxation's first steps, and DFT finished it. No distortion of lower symmetry was looked for, except any that an order of spins or orbitals brings, so the crystal may be unstable against one.", "The hull is built from a list of measured and predicted phases of these elements, in the same method. Most of those were relaxed by a learned potential and then loosely by DFT, which in a few left the potential's cell as it was.", "A label such as Zn1 counts that element's sites, in the structure's order.", "The formation energy is relative to bcc Ba, hcp Zn, α-rhombohedral B, O₂ molecules and F₂ molecules.", "Our list of phases has no other structure of this formula, so none was compared.", "The gap in r²SCAN is typically 20 to 30% too narrow, by our tests."], "structure": {"cell": {"a": 4.89, "c": 7.695}, "sites": [["Ba", "1a", 0, 0, 0], ["Zn", "1b", 0, 0, 0.5], ["Zn", "2d", "1/3", "2/3", 0.289], ["B", "2d", "1/3", "2/3", 0.6718], ["O", "6g", 0.0721, 0.3683, 0.67], ["F", "2d", "1/3", "2/3", 0.0318]], "relaxed_in": "r²SCAN", "before_relaxation": {"source": "a calculated one from the Open Quantum Materials Database", "space_group": "P-3", "cell": {"a": 4.899, "c": 7.584}, "sites": [["Ba", "1a", 0, 0, 0], ["Zn", "1b", 0, 0, 0.5], ["Zn", "2d", "1/3", "2/3", 0.2886], ["B", "2d", "1/3", "2/3", 0.6754], ["O", "6g", 0.0735, 0.3673, 0.6729], ["F", "2d", "1/3", "2/3", 0.0246]]}}, "values": {"formation_energy_eV_per_atom": -2.538, "energy_above_hull_meV_per_atom": 12, "cohesive_energy_eV_per_atom": 5.23, "band_gap_eV": 4.35, "gap_is_direct": false, "least_direct_gap_eV": 4.61, "density_g_per_cm3": 5.1, "volume_Å3_per_atom": 11.38, "magnetic_order": "none", "dimensions_of_bonding": 3, "is_polar": false, "nearest_neighbours_Å": {"B–O": 1.38, "Zn–O": 1.93, "Zn–F": 1.98, "Ba–F": 2.83}, "neighbours": {"Ba": "6 F at 2.83 Å and 6 O at 3.03 Å", "Zn1": "6 O at 2.11 Å [ZnO₆ octahedron, angles 86 to 94°]", "Zn2": "3 O at 1.93 Å and 1 F at 1.98 Å [ZnO₃F, with angles of 99 and 117°]", "B": "3 O at 1.38 Å", "O": "1 B at 1.38 Å, 2 Zn at 1.93 and 2.11 Å and 1 Ba at 3.03 Å", "F": "1 Zn at 1.98 Å and 3 Ba at 2.83 Å"}, "shortest_distances_of_other_pairs_Å": {"Zn–Zn": 3.26, "Ba–Zn": 3.59}, "lowest_mixture_of_other_formulas": [{"formula": "Zn4B6O13", "space_group": "I-43m", "share_of_atoms": 0.548, "formation_energy_eV_per_atom": -2.308, "structure_is_from": "the Materials Project"}, {"formula": "ZnO", "space_group": "P6_3mc", "share_of_atoms": 0.238, "formation_energy_eV_per_atom": -1.636, "structure_is_from": "the Materials Project"}, {"formula": "BaF2", "space_group": "Fm-3m", "share_of_atoms": 0.214, "formation_energy_eV_per_atom": -4.183, "structure_is_from": "the Materials Project"}], "energy_above_that_mixture_meV_per_atom": 12}, "notes_on_the_results": {"notes": ["Through its 6 O and 6 F, Ba shares faces with 2 Zn, edges with 6 Ba and 6 Zn, and corners with 6 B. Through its 6 O, Zn1 shares faces with 2 Ba, and corners with 6 Zn (Zn–O–Zn 107°) and 6 B. Through its 3 O and 1 F, Zn2 shares edges with 3 Ba, and corners with 3 Zn (Zn–O–Zn 107°) and 3 B. Through its 3 O, B shares corners with 3 Ba and 6 Zn.", "No moments survive from a start with parallel spins.", "The band gap is indirect, from a point near k = (0.4, 0.2, 0.33) to Γ. The least direct gap lies at Γ. Here k is in the reciprocal axes of the conventional cell."]}, "run_times": {"relaxation_and_ground_state": ["The learned potential PET-MAD, first guess at the structure, which DFT may not use (14 atoms): 13 s on 4 vCPUs (Intel Xeon).", "r²SCAN single point, 2 runs (14 atoms): 13 s (75 k-points, spin-polarised) and 20 s (288 k-points) on 4 vCPUs (AMD EPYC).", "r²SCAN relaxation (14 atoms, 75 k-points, 6 steps): 13 s on 4 vCPUs (AMD EPYC).", "r²SCAN single point with band energies (14 atoms, 75 k-points, bands at 89 k-points): 8 s on 16 vCPUs (AMD EPYC).", "r²SCAN single point with band energies (14 atoms, 75 k-points, bands at 18 k-points): 9 s on 4 vCPUs (AMD EPYC).", "Together these used 6.7 vCPU-minutes."]}}